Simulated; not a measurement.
{"formula": "La5Tc2O12", "space_group": "C2/m", "property": "orbital make-up of the electronic states", "method": {"name": "r²SCAN, with Löwdin's projections of the states", "program": "our DFT code", "known_error": "In our tests on 61 crystals, our DFT code and VASP agreed within 0.05 eV on a centre and 1 point on a share nine times in ten, but another choice of orbitals often changes a share by 10 to 60% of itself, and typically moves a centre by 0.1 eV, or by 0.3 for an early metal's d and 0.7 for a metal's p."}, "notes": ["Our DFT code projects the states on free atoms' orbitals, made orthogonal by Löwdin's method, and our own script averages over energy, so counts and shares are approximate.", "A shell's centre is the mean energy of the middle 80% of its filled states, over all its element's atoms, and its marks are the means around their 10% and 90% points. Its count includes its share of the bonds, so a formally empty shell has one too.", "What a shell has below the lowest energy that is counted, as in the 2s bands of N, O and F, is left out, so its count can be short.", "Energies are from the valence-band top, and states are counted down to −12 eV. A shell may have gaps between its marks, so its centre is a mean and needn't be a level. Weight in a distant band can pull a mark far out, and the centre too.", "The shares of the highest filled and the lowest empty state are means over any states that are degenerate with them. Those within 0.3 eV can differ, since a flatter band nearby can outweigh that state.", "The rest of the states lies in shells that aren't named, such as most elements' outer s, or in no orbital, as between the atoms. Most metals' empty p shells aren't projected on, so their neighbours' counts and shares take in part of that weight.", "The d shell of La is wide enough to take in part of the neighbours' states, so its weight in the filled states can be too high.", "The f shell of La is empty in the free atom, so its count is mixed in from other states, and its weight in the filled states depends much on the projection.", "The remaining notes are on the crystal's structure and ground state.", "r²SCAN can choose the wrong magnetic order, or give one to a crystal that really has none."], "caution": "The crystal's structure or ground state is in some doubt; see the notes after the results.", "structure": {"cell": {"a": 13.032, "b": 5.869, "c": 7.917, "beta": 107.72}, "sites": [["La", "2a", 0, 0, 0], ["La", "4i", 0.3097, 0, 0.1458], ["La", "4i", 0.3127, 0, 0.6674], ["Tc", "4h", 0, 0.2219, 0.5], ["O", "4i", 0.001, 0, 0.6897], ["O", "4i", 0.4995, 0, 0.3377], ["O", "8j", 0.156, 0.2504, 0.0787], ["O", "8j", 0.1565, 0.2479, 0.5767]], "relaxed_in": "r²SCAN", "starting_structure": "a calculated one from the Open Quantum Materials Database"}, "values": {"filled_shells": {"La 5d": {"electrons_per_atom": 1.1, "centre_eV": -3.26, "lower_mark_eV": -5.3, "upper_mark_eV": -2.0}, "La 4f": {"electrons_per_atom": 0.2, "centre_eV": -2.33, "lower_mark_eV": -4.1, "upper_mark_eV": -1.4}, "Tc 4d": {"electrons_per_atom": 4.7, "centre_eV": -4.02, "lower_mark_eV": -6.3, "upper_mark_eV": -0.2}, "O 2p": {"electrons_per_atom": 4.8, "centre_eV": -3.15, "lower_mark_eV": -5.6, "upper_mark_eV": -1.7}}, "shares_within_0.3_eV_of_the_valence_band_top_percent": {"Tc 4d": 52, "O 2p": 40, "La 5d": 4, "La 4f": 2, "the rest": 2}, "shares_within_0.3_eV_of_the_conduction_band_bottom_percent": {"Tc 4d": 55, "O 2p": 39, "La 5d": 2, "La 4f": 1, "the rest": 3}, "shares_of_the_highest_filled_state_percent": {"Tc 4d": 52, "O 2p": 39, "La 5d": 5, "La 4f": 1, "the rest": 3}, "shares_of_the_lowest_empty_state_percent": {"Tc 4d": 56, "O 2p": 37, "La 5d": 3, "La 4f": 1, "the rest": 3}}, "ground_state": {"method": "r²SCAN", "program": "our DFT code", "energy_above_hull_meV_per_atom": 0, "magnetic_order": "antiferromagnetic"}, "notes_on_the_results": {"notes": ["The remaining notes are on the crystal's structure and ground state.", "Without a U, the gap in r²SCAN of a compound with moments on an open d shell can be several times too narrow."]}, "run_times": {"this_property": ["Our DFT code, r²SCAN single point with density of states (38 atoms, 60 k-points, 384-point k-mesh for the density of states, spin-polarised): 8.0 min on 16 vCPUs (Intel Xeon)."]}}